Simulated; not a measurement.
{"formula": "Sr2Fe2As2N", "space_group": "C2/m", "property": "band gap and magnetic moments under pressure", "method": {"name": "r²SCAN, from cells of slightly less and more volume with the shape and atoms relaxed, at 0 K", "program": "dft", "known_error": "In our tests of r²SCAN on nine mostly stiff crystals without moments, the gap's dE/d ln V was on average 1.0 eV from the measured one and its dE/dP 7 meV per GPa, though a soft crystal's error per GPa can be many times that, and those tests say nothing of a magnet's slopes."}, "notes": ["The remaining notes are on the crystal's structure and ground state.", "r²SCAN's large moments can open a gap in a chalcogenide or pnictide of Fe, Co or Ni that is really a metal, as FeSe is, though a real gap may also be over twice as wide.", "r²SCAN can choose the wrong magnetic order, or give one to a crystal that really has none."], "caution": "The crystal's structure or ground state is in some doubt; see the notes after the results.", "structure": {"cell": {"a": 11.432, "b": 3.969, "c": 7.228, "beta": 122.27}, "sites": [["Sr", "4i", 0.4489, 0, 0.7056], ["Fe", "4i", 0.1798, 0, 0.066], ["As", "4i", 0.1875, 0, 0.7301], ["N", "2a", 0, 0, 0]], "relaxed_in": "r²SCAN", "starting_structure": "a calculated one from the Alexandria database"}, "values": {"gap_slope_with_pressure_meV_per_GPa": -36.1, "gap_slope_with_log_volume_eV": 2.26, "least_direct_gap_slope_with_log_volume_eV": 2.3, "log_moment_slope_with_log_volume": 0.42, "hydrostatic_bulk_modulus_GPa": 62.6}, "ground_state": {"method": "r²SCAN", "program": "dft", "energy_above_hull_meV_per_atom": 0, "band_gap_eV": 0.55, "magnetic_order": "antiferromagnetic"}, "notes_on_the_results": {"notes": ["With 2% less and more volume (steps of 0.02 in ln V), and the shape and atoms relaxed, in the same magnetic order, the pressure changes by +1.31 and −1.19 GPa, which is a bulk modulus of 62.6 GPa. Each 1% of volume changes a by 0.27%, b by 0.29% and c by 0.40%, and the angles too.", "The r²SCAN gap changes by −46 meV when squeezed and by +45 meV when stretched, so dE/d ln V is 2.26 eV and dE/dP is −36.1 meV per GPa.", "The least direct gap changes by −46 meV when squeezed and by +46 meV when stretched, so its dE/d ln V is 2.30 eV and its dE/dP is −36.7 meV per GPa.", "The integral of the spin density's size, which is 0.98 μB per atom, changes by −0.86% when squeezed and by +0.80% when stretched, so d ln m/d ln V is 0.42.", "The remaining notes are on the crystal's structure and ground state.", "In its magnetic order, a distortion shifts atoms by up to 0.02 Å, which is averaged out in the structure that is given."]}, "run_times": {"this_property": ["r²SCAN relaxation in a fixed cell, 7 runs (28 atoms, 72 k-points, spin-polarised): from 46 s (2 steps) to 96 s (7 steps) on 16 vCPUs (AMD EPYC), summing to 8.6 min.", "r²SCAN single point with band energies, 3 runs (28 atoms, 72 k-points, spin-polarised): from 51 s (bands at 43 k-points) to 58 s (bands at 49 k-points) on 16 vCPUs (AMD EPYC), summing to 2.7 min.", "Together these used 3.0 vCPU-hours."]}}